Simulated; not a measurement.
{"formula": "Nd2O2S", "space_group": "P-3m1", "property": "orbital make-up of the electronic states", "method": {"name": "r²SCAN, with Löwdin's projections of the states", "program": "our DFT code", "known_error": "In our tests on 61 crystals, our DFT code and VASP agreed within 0.05 eV on a centre and 1 point on a share nine times in ten, but another choice of orbitals often changes a share by 10 to 60% of itself, and typically moves a centre by 0.1 eV, or by 0.3 for an early metal's d and 0.7 for a metal's p."}, "notes": ["Our DFT code projects the states on free atoms' orbitals, made orthogonal by Löwdin's method, and our own script averages over energy, so counts and shares are approximate.", "A shell's centre is the mean energy of the middle 80% of its filled states, over all its element's atoms, and its marks are the means around their 10% and 90% points. Its count includes its share of the bonds, so a formally empty shell has one too.", "What a shell has below the lowest energy that is counted, as in the 2s bands of N, O and F, is left out, so its count can be short.", "Energies are from the valence-band top, and states are counted down to −12 eV. A shell may have gaps between its marks, so its centre is a mean and needn't be a level. Weight in a distant band can pull a mark far out, and the centre too.", "The shares of the highest filled and the lowest empty state are means over any states that are degenerate with them. Those within 0.3 eV can differ, since a flatter band nearby can outweigh that state.", "The rest of the states lies in shells that aren't named, such as most elements' outer s, or in no orbital, as between the atoms. Most metals' empty p shells aren't projected on, so their neighbours' counts and shares take in part of that weight.", "The d shell of Nd is wide enough to take in part of the neighbours' states, so its weight in the filled states can be too high.", "The remaining notes are on the crystal's structure and ground state.", "Nd is calculated as trivalent, with its 4f electrons held in the core, so their moment and levels are left out. Its PAW file is pslibrary's, regenerated with an added f projector that was set by agreement with VASP.", "The gap in r²SCAN is usually too narrow, but the 4f levels that are left out, above all Pr's and Tb's, can really lie inside a wide gap, and make the real one narrower still."], "values": {"filled_shells": {"Nd 5d": {"electrons_per_atom": 1.4, "centre_eV": -2.49, "lower_mark_eV": -5.4, "upper_mark_eV": -1.1}, "O 2p": {"electrons_per_atom": 4.8, "centre_eV": -2.2, "lower_mark_eV": -3.1, "upper_mark_eV": -0.9}, "S 3p": {"electrons_per_atom": 4.8, "centre_eV": -1.21, "lower_mark_eV": -2.7, "upper_mark_eV": -0.4}}, "shares_within_0.3_eV_of_the_valence_band_top_percent": {"S 3p": 76, "O 2p": 17, "Nd 5d": 5, "the rest": 2}, "shares_within_0.3_eV_of_the_conduction_band_bottom_percent": {"Nd 5d": 86, "O 2p": 10, "S 3p": 1, "the rest": 4}, "shares_of_the_highest_filled_state_percent": {"S 3p": 84, "O 2p": 12, "Nd 5d": 2, "the rest": 2}, "shares_of_the_lowest_empty_state_percent": {"Nd 5d": 89, "O 2p": 7, "the rest": 4}}, "structure": {"cell": {"a": 3.971, "c": 6.836}, "sites": [["Nd", "2d", "1/3", "2/3", 0.2808], ["O", "2d", "1/3", "2/3", 0.629], ["S", "1a", 0, 0, 0]], "relaxed_in": "r²SCAN", "starting_structure": "a measured one from the Crystallography Open Database"}, "ground_state": {"method": "r²SCAN", "program": "our DFT code", "energy_above_hull_meV_per_atom": 0, "magnetic_order_without_4f_moments": "none"}, "run_times": {"this_property": ["Our DFT code, r²SCAN single point with density of states (5 atoms, 196 k-points, 2,048-point k-mesh for the density of states): 12 s on 4 vCPUs (AMD EPYC)."]}}